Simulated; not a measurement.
{"material": "amorphous Zn₇₃Mg₂₇ oxide", "family": "amorphous oxide semiconductors", "design": {"base": "Zn", "second": "Mg", "second_percent": 27, "third": null, "third_percent": 0, "fourth": null, "fourth_percent": 0}, "nominal_atomic_percent": {"Mg": 13.5, "O": 50.0, "Zn": 36.5}, "method": "One cell of this glass, which learned potentials quenched from the melt and DFT then relaxed. One cell's values scatter about the glass's. Springs kept the hot anions from pairing. So fast a quench leaves more disorder than a real glass has, and the composition may really crystallise or unmix. VASP then calculated the cells in r²SCAN+rVV10 at one k-point, without spin. A cell counts as relaxed if no force is over 0.15 eV/Å. A learned potential proposes how the ions follow a strain or a field, and directions in which it slides are pinned. That can leave one cell's modulus a fifth too high. The moduli are Voigt's averages, an upper bound. Neighbours are counted within 1.32 times the cation's usual distance to its three nearest anions, and their means are over the cations. The mean bond length averages each kind of bond's median. The formation energy is from the elements' crystals and molecules, whose runs had their own cutoff and k-meshes, with no correction. The electrons' responses are plain r²SCAN's. The spectrum is of independent electrons on a finer mesh, with the empty bands raised by HSE06's shift. Tauc's line is fitted where α is 30,000 to 200,000 per cm, and no gap is given where it ends well below the cells' lowest transitions. The index is at 633 nm, from ε∞ in a finite field, with that spectrum's dispersion.", "check_against_measurements": {"summary": "Against measurements on dense films and bulk glasses of oxides and oxynitrides, this method's mean error, and its root-mean-square error in a change, were: density 1% low and 5% (45 cases); Young's modulus 18% low and 21% (29 cases); index 1% high and 3% (34 cases); dielectric constant κ 3% low and 37% (76 cases); Tauc gap 13% low and 23% (31 cases, and 1 with no value). Over amorphous materials of all sorts, they were 1% high and 2% for 50 bond lengths, and 1% high and 13% for 53 coordination numbers. No formation energy or thermal conductivity was compared.", "properties": {"density": {"bar": "met", "least_change_taken_as_resolved": "12%"}, "Young's modulus": {"bar": "missed, with an error in a change of 21% (23% among films), against a bar of 11% and 64% for predicting no change", "least_change_taken_as_resolved": "26%"}, "refractive index": {"bar": "missed, with an error in a change of 4.1% among films, against a bar of 3.5% and 19% for predicting no change", "least_change_taken_as_resolved": "7%"}, "dielectric constant κ": {"bar": "missed, with an error in a change of 37% (45% among films), against a bar of 15% and 90% for predicting no change", "least_change_taken_as_resolved": "57%"}, "mean bond length": {"bar": "missed, with an error in a change of 2.7% among films, against a bar of 2% and 22% for predicting no change", "least_change_taken_as_resolved": "4%"}, "mean coordination number": {"bar": "missed, with an error in a change of 13% (15% among films), against a bar of 10% and 69% for predicting no change", "least_change_taken_as_resolved": "17%"}}}, "atoms_in_the_cell": {"Mg": 14, "O": 51, "Zn": 37}, "density_g_per_cm3": 4.828, "youngs_modulus_gpa": 100.736, "mean_coordination": 4.196, "mean_bond_length_angstrom": 1.991, "formation_energy_ev_per_atom": -1.871, "bulk_modulus_gpa": 112.795, "shear_modulus_gpa": 37.278, "failures": [], "structure_from_the_learned_potential": {"cubic_cell_side_angstrom": 10.735, "positions_angstrom": {"Mg": [[8.595, 4.568, 3.442], [9.584, 3.133, 8.983], [2.916, 4.685, 4.746], [9.3, 2.65, 1.075], [9.835, 0.378, 7.462], [6.368, 1.598, 1.518], [6.945, 9.025, 7.784], [5.305, 5.432, 6.045], [9.444, 8.069, 7.833], [5.279, 6.842, 0.232], [10.586, 3.732, 6.075], [1.077, 8.957, 7.216], [10.518, 5.641, 8.667], [4.503, 4.585, 8.787]], "O": [[6.602, 8.146, 3.571], [1.875, 3.113, 1.722], [4.39, 3.122, 4.471], [3.522, 8.589, 3.522], [10.078, 9.388, 6.509], [1.454, 3.466, 4.984], [4.721, 8.717, 0.928], [1.793, 7.989, 0.975], [0.907, 10.577, 8.389], [10.399, 1.651, 5.954], [5.186, 7.363, 6.655], [4.251, 6.083, 4.451], [6.92, 5.191, 4.714], [3.303, 4.789, 6.822], [8.638, 4.534, 7.663], [7.92, 7.491, 6.789], [9.403, 6.1, 2.407], [0.466, 3.941, 7.932], [2.306, 0.714, 3.737], [0.708, 5.338, 10.414], [2.925, 1.625, 6.863], [8.494, 1.718, 8.207], [6.259, 8.166, 9.474], [2.608, 9.247, 6.138], [5.794, 0.905, 10.253], [6.473, 10.009, 6.203], [8.13, 1.118, 0.782], [10.676, 2.251, 10.356], [7.186, 3.371, 2.332], [5.698, 3.784, 7.264], [8.666, 10.719, 3.787], [0.174, 10.696, 1.37], [6.599, 6.29, 1.609], [9.831, 3.026, 2.96], [7.443, 2.241, 5.183], [8.508, 9.709, 8.813], [4.573, 2.449, 1.544], [0.632, 7.128, 7.723], [5.971, 5.161, 9.94], [1.67, 5.685, 3.435], [8.934, 8.707, 1.229], [3.483, 6.388, 9.117], [3.177, 3.277, 9.565], [9.082, 6.795, 9.489], [2.594, 0.512, 0.279], [9.79, 5.206, 5.01], [3.731, 5.87, 1.213], [8.692, 4.178, 10.611], [5.701, 0.428, 3.095], [0.337, 8.512, 3.694], [3.724, 9.509, 9.025]], "Zn": [[1.998, 9.57, 4.229], [5.183, 9.309, 2.718], [4.067, 1.547, 3.285], [7.429, 2.873, 7.059], [6.876, 4.506, 0.823], [9.255, 1.791, 4.376], [9.747, 9.5, 4.71], [1.632, 1.153, 1.921], [7.725, 0.711, 9.654], [6.717, 8.242, 5.434], [0.828, 3.879, 3.166], [8.147, 8.386, 10.25], [2.841, 7.003, 2.605], [3.617, 4.048, 1.525], [6.271, 3.363, 4.059], [2.19, 3.176, 7.832], [1.401, 3.496, 10.57], [9.753, 5.755, 0.56], [7.654, 5.41, 9.107], [0.195, 8.744, 1.683], [3.888, 7.938, 5.33], [8.988, 10.58, 1.876], [5.4, 9.808, 10.216], [2.235, 6.148, 7.566], [0.009, 6.539, 3.899], [2.947, 9.36, 0.261], [8.307, 5.755, 6.097], [0.709, 0.461, 10.197], [2.269, 6.418, 10.666], [4.463, 7.876, 8.342], [6.837, 0.358, 4.716], [4.447, 2.661, 6.35], [2.888, 10.687, 7.793], [5.754, 6.266, 3.324], [7.982, 7.473, 2.357], [1.544, 1.58, 5.326], [4.012, 1.73, 10.483]]}}, "structure_relaxed_by_dft": {"cubic_cell_side_angstrom": 10.714, "positions_angstrom": {"Mg": [[8.574, 4.562, 3.438], [9.565, 3.128, 8.968], [2.917, 4.667, 4.741], [9.274, 2.652, 1.071], [9.817, 0.377, 7.444], [6.348, 1.596, 1.514], [6.928, 8.995, 7.773], [5.305, 5.417, 6.036], [9.432, 8.059, 7.834], [5.271, 6.834, 0.226], [10.571, 3.718, 6.068], [1.079, 8.938, 7.191], [10.491, 5.631, 8.653], [4.49, 4.576, 8.765]], "O": [[6.589, 8.132, 3.566], [1.873, 3.118, 1.722], [4.371, 3.113, 4.458], [3.52, 8.564, 3.513], [10.053, 9.367, 6.497], [1.453, 3.459, 4.98], [4.709, 8.696, 0.924], [1.778, 7.959, 0.967], [0.901, 10.543, 8.369], [10.378, 1.645, 5.942], [5.199, 7.337, 6.647], [4.25, 6.057, 4.452], [6.911, 5.18, 4.697], [3.307, 4.768, 6.807], [8.629, 4.532, 7.658], [7.913, 7.474, 6.787], [9.386, 6.091, 2.413], [0.466, 3.933, 7.924], [2.289, 0.708, 3.723], [0.699, 5.325, 10.392], [2.932, 1.618, 6.857], [8.49, 1.715, 8.182], [6.243, 8.143, 9.458], [2.621, 9.219, 6.127], [5.784, 0.908, 10.217], [6.445, 9.988, 6.203], [8.104, 1.125, 0.779], [10.648, 2.238, 10.342], [7.176, 3.363, 2.322], [5.698, 3.783, 7.253], [8.637, 10.699, 3.777], [0.167, 10.662, 1.369], [6.584, 6.282, 1.605], [9.809, 3.024, 2.947], [7.43, 2.245, 5.165], [8.491, 9.693, 8.796], [4.566, 2.444, 1.537], [0.627, 7.11, 7.702], [5.95, 5.156, 9.916], [1.682, 5.677, 3.442], [8.913, 8.691, 1.23], [3.473, 6.369, 9.084], [3.168, 3.277, 9.543], [9.066, 6.789, 9.475], [2.584, 0.514, 0.289], [9.773, 5.184, 5.002], [3.734, 5.863, 1.201], [8.679, 4.174, 10.584], [5.685, 0.435, 3.088], [0.333, 8.488, 3.698], [3.71, 9.484, 9.018]], "Zn": [[2.0, 9.545, 4.21], [5.173, 9.297, 2.708], [4.039, 1.538, 3.272], [7.428, 2.879, 7.04], [6.856, 4.497, 0.816], [9.244, 1.785, 4.356], [9.713, 9.477, 4.699], [1.597, 1.166, 1.916], [7.715, 0.717, 9.628], [6.715, 8.219, 5.425], [0.824, 3.884, 3.162], [8.123, 8.378, 10.238], [2.838, 6.989, 2.585], [3.615, 4.044, 1.518], [6.244, 3.357, 4.036], [2.188, 3.171, 7.808], [1.395, 3.486, 10.547], [9.735, 5.755, 0.57], [7.632, 5.416, 9.09], [0.184, 8.707, 1.679], [3.89, 7.907, 5.319], [8.962, 10.564, 1.868], [5.384, 9.792, 10.19], [2.228, 6.128, 7.541], [0.015, 6.524, 3.904], [2.926, 9.341, 0.274], [8.288, 5.739, 6.087], [0.704, 0.446, 10.173], [2.265, 6.397, 10.628], [4.442, 7.863, 8.312], [6.814, 0.365, 4.716], [4.446, 2.658, 6.342], [2.898, 10.662, 7.775], [5.736, 6.253, 3.313], [7.968, 7.46, 2.363], [1.549, 1.572, 5.32], [4.0, 1.724, 10.452]]}}, "run_times": ["melt and quench on the learned potential PET-MAD-S 1.6 (with VASP's single points, to correct its pressure), 6 runs (98 to 102 atoms): 2,078 to 3,501 s each on 16 vCPUs (AMD EPYC).", "r²SCAN+rVV10 relaxation in VASP, 6 runs (98 to 102 atoms): 496 to 1,408 s each on 16 vCPUs (AMD EPYC, Intel Xeon).", "r²SCAN response to a field in VASP, 4 runs (98 to 102 atoms): 1,150 to 2,877 s each on 16 vCPUs (AMD EPYC, Intel Xeon).", "r²SCAN+rVV10 force constants in VASP, 4 runs (98 to 102 atoms): 1,420 to 1,952 s each on 16 vCPUs (AMD EPYC, Intel Xeon).", "r²SCAN+rVV10 elastic constants in VASP, 6 runs (98 to 102 atoms): 1,891 to 2,974 s each on 16 vCPUs (AMD EPYC, Intel Xeon).", "HSE06 levels in VASP, 4 runs (98 to 102 atoms): 218 to 495 s each on 16 vCPUs (AMD EPYC, Intel Xeon).", "r²SCAN optical spectrum in VASP, 4 runs (98 to 102 atoms): 987 to 1,701 s each on 16 vCPUs (AMD EPYC, Intel Xeon)."]}